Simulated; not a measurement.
{"formula": "RhTiRuSe4", "space_group": "Cm", "property": "magnetic ground state among collinear orders", "method": {"name": "r²SCAN", "program": "dft", "known_error": "On metals with no moment on V to Ni or in an f shell in our tests, it told rightly whether a magnet has a net moment or is an antiferromagnet in 4 of 7, gave moments to 7 of 18 that have no magnetic order, and made weak magnets' moments several times too large. Its competing phases and elements may have used any of our builds. Put on one zero, their energies agreed within 0.13 meV per atom in nine of ten, but about one magnetic run in fifty ended in another state."}, "notes": ["The moments are spins alone, and a site's is that within a sphere whose radius is about 0.4 of its atom's shortest bond.", "The polarisation is averaged over about 0.1 eV."], "caution": "Some of these results are doubtful; see the notes after them.", "values": {"magnetic_order": "ferromagnetic", "kind_of_order_is_decided_in_this_method": false, "net_moment_μB_per_formula_unit": 0.37, "magnetisation_T": 0.033, "site_moments_μB": {"Rh": 0.06, "Ti": 0.19, "Ru": 0.07}, "spin_polarisation_at_fermi_level_percent": 10, "list_of_orders": [{"order": "parallel spins", "energy_meV_per_magnetic_atom": 0}, {"order": "no moments", "energy_meV_per_magnetic_atom": 2.1}, {"order": "parallel spins on Ti with the smaller Ti opposed (0.2 μB on only half of the Ti)", "energy_meV_per_magnetic_atom": 3.0}]}, "structure": {"cell": {"a": 12.771, "b": 3.643, "c": 6.2, "beta": 116.24}, "sites": [["Rh", "2a", 0, 0, 0], ["Ti", "2a", 0.4778, 0, 0.3819], ["Ru", "2a", 0.7207, 0, 0.6901], ["Se", "2a", 0.0993, 0, 0.7175], ["Se", "2a", 0.3708, 0, 0.6807], ["Se", "2a", 0.6302, 0, 0.2445], ["Se", "2a", 0.8431, 0, 0.1349]], "relaxed_in": "r²SCAN", "starting_structure": "a calculated one from the Open Quantum Materials Database"}, "ground_state": {"method": "r²SCAN", "program": "dft", "energy_above_hull_meV_per_atom": 61}, "notes_on_the_results": {"notes": ["By their coarse meshes of k-points, the list's energies can be several meV off.", "The magnetic order is undecided, since the lowest states are too close to rank with confidence. One of them has opposed spins and no net moment, and the values are for another. DFT often gives a metal weak moments that the real one lacks, so this one's may not be real.", "This is the lowest state found from eight collinear starts. The list's distances and energies, per Ti, are from rougher runs with fewer k-points, on the structure relaxed from parallel spins. With the two compared states relaxed and with the full k-points, the best other state lies 1.6 meV per Ti higher."]}}